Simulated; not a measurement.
{"formula": "Ca2(BO3)Cl", "space_group": "P2_1/c", "property": "Seebeck coefficient against doping and temperature", "of": {"carriers": "electrons"}, "method": {"name": "Boltzmann equation at a constant relaxation time, on HSE06's bands with spin–orbit coupling, as our own script fitted them to its levels and r²SCAN's", "program": "The DFT code and BoltzTraP2 26.3.1", "known_error": "In our only tests with gaps over 1 eV in r²SCAN, on three oxides and TiCoSb, whose gaps reach 2.2 eV, it fell short of all 14 measured coefficients, typically by a third. Our checks add no k-points between the lines that a note describes, so a value can occasionally be off by several times what they show, above all where many bands cross near an edge, as in a supercell."}, "notes": ["Each mass is that of one parabolic band with as many electrons and the same conductivity or Seebeck coefficient.", "The values without an axis are for grains of all orientations side by side. In so low a symmetry the axes are the conductivity's principal ones, which are found anew at each doping and temperature.", "While one sign of carrier conducts, the coefficient depends on how the relaxation time changes with energy, and not on its length. The second set of values has scattering in proportion to the density of states, which in doped crystals missed measurements by more, nearly always falling short, and sometimes had the wrong sign.", "Doping only moves the Fermi level in the static crystal's bands, which is crude at 10²¹ per cm³. Phonon drag and polarons are left out, and whether the crystal can be so doped or so heated isn't calculated.", "The remaining notes are on the crystal's structure and ground state.", "The gap in r²SCAN is typically 20 to 30% too narrow, by our tests."], "caution": "Some of these results are doubtful; see the notes after them.", "values": {"net_doping_per_cm3": [1e+18, 1e+19, 1e+20, 1e+21], "seebeck_coefficient_microvolt_per_K": {"300 K": [-398, -207, -64, null], "600 K": [-488, -293, -124, null], "900 K": [-546, -350, -170, null]}, "seebeck_coefficient_with_scattering_by_density_of_states_microvolt_per_K": {"300 K": [-355, -167, -34, null], "600 K": [-438, -243, -81, null], "900 K": [-490, -294, -118, null]}, "seebeck_coefficient_by_axis_microvolt_per_K": {"best conducting": {"300 K": [-398, -207, -64, null], "600 K": [-488, -292, -124, null], "900 K": [-550, -354, -177, null]}, "second": {"300 K": [-398, -207, -66, null], "600 K": [-489, -294, -126, null], "900 K": [-545, -349, -167, null]}, "third": {"300 K": [-398, -207, -64, null], "600 K": [-488, -293, -123, null], "900 K": [-542, -346, -163, null]}}, "conductivity_over_relaxation_time_1e18_per_ohm_m_s": {"300 K": [0.059, 0.59, 5.3, null], "600 K": [0.056, 0.56, 5.2, null], "900 K": [0.053, 0.53, 5.0, null]}, "conductivity_over_relaxation_time_by_axis_1e18_per_ohm_m_s": {"best conducting": {"300 K": [0.072, 0.72, 6.5, null], "600 K": [0.069, 0.68, 6.3, null], "900 K": [0.065, 0.65, 6.2, null]}, "second": {"300 K": [0.053, 0.52, 4.7, null], "600 K": [0.05, 0.5, 4.7, null], "900 K": [0.048, 0.47, 4.5, null]}, "third": {"300 K": [0.051, 0.51, 4.7, null], "600 K": [0.049, 0.49, 4.6, null], "900 K": [0.046, 0.46, 4.3, null]}}, "fermi_level_above_the_conduction_band_bottom_eV": {"300 K": [-0.05, 0.01, 0.15, null], "600 K": [-0.17, -0.04, 0.14, null], "900 K": [-0.3, -0.11, 0.11, null]}, "conductivity_mass_in_electron_masses": {"300 K": [0.48, 0.48, 0.53, null], "600 K": [0.5, 0.51, 0.54, null], "900 K": [0.53, 0.53, 0.56, null]}, "seebeck_mass_in_electron_masses": {"300 K": [0.48, 0.47, 0.47, null], "600 K": [0.48, 0.48, 0.51, null], "900 K": [0.5, 0.5, 0.53, null]}, "highest_power_factor_over_relaxation_time_1e10_W_per_m_K2_s": {"300 K": 2.8, "600 K": 8.2, "900 K": 16}, "doping_at_that_power_factor_per_cm3": {"300 K": 2e+19, "600 K": 2e+20, "900 K": 2e+20}, "seebeck_coefficient_at_that_power_factor_microvolt_per_K": {"300 K": -141, "600 K": -91, "900 K": -122}, "with_a_coefficient_of_at_least_100_microvolt_per_K": {"highest_power_factor_over_relaxation_time_1e10_W_per_m_K2_s": {"600 K": 8.1}, "doping_at_that_power_factor_per_cm3": {"600 K": 2e+20}, "seebeck_coefficient_at_that_power_factor_microvolt_per_K": {"600 K": -101}}, "gap_of_these_bands_eV": 6.33}, "structure": {"cell": {"a": 3.937, "b": 8.69, "c": 12.383, "beta": 100.43}, "sites": [["Ca", "4e", 0.1703, 0.1205, 0.1169], ["Ca", "4e", 0.2049, 0.6179, 0.1389], ["B", "4e", 0.2095, 0.1337, 0.8442], ["O", "4e", 0.0166, 0.1403, 0.9273], ["O", "4e", 0.2761, 0.2299, 0.2954], ["O", "4e", 0.3013, 0.5098, 0.3117], ["Cl", "4e", 0.3033, 0.6267, 0.9119]], "relaxed_in": "r²SCAN", "starting_structure": "a measured one from the Crystallography Open Database"}, "ground_state": {"method": "r²SCAN", "program": "dft", "energy_above_hull_meV_per_atom": 0, "magnetic_order": "none"}, "notes_on_the_results": {"notes": ["The bands are r²SCAN's, corrected by a fit to HSE06's own levels at 37 k-points. Near the edges the fit misses a point that is left out of it by about 5 meV, on average.", "The bands have a gap of 6.33 eV, against a gap of 5.34 eV in r²SCAN with spin–orbit coupling.", "The sums count the calculated bands' states within 1.2 eV of the band edges, with BoltzTraP2's limit on the Fermi function's argument (fd._FD_XMAX) set to 60. For the second set, our script finds the mean squared velocity at each energy in bins of 0.005 meV, on up to eight randomly shifted k-meshes.", "BoltzTraP2 interpolated the bands from 425 k-points that symmetry leaves distinct, and misses further points near the edges by about 1 meV. The crystal's lattice planes lie up to 12.2 Å apart, so each k-point near a band edge was put on a line of 12 across the zone, at right angles to those planes. As a check, the sums were repeated with lines of half as many, and with a Fourier series that is smoother from one line to the next, each time with other random shifts. That changes the given tables of Seebeck coefficients and conductivities by 3% or less, with a coefficient's size taken as at least 86 μV/K and at most 500.", "A null Seebeck coefficient at one doping is where the Fermi level would lie over 0.5 eV beyond the gap, which wasn't calculated.", "The highest power factor is sought among the dopings of 10¹⁷ to 10²¹ per cm³ that give the coefficient the carriers' own sign, and leave the Fermi level within 0.5 eV of the gap. At 600 K its coefficient is under 100 μV/K in size, so the carriers' own conduction of heat would leave a poor thermoelectric."]}, "run_times": {"this_property": ["r²SCAN+SOC single point with band energies, 7 runs (28 atoms, 24 k-points): from 11 s (bands at 7 k-points) to 3.1 min (bands at 67 k-points) on 16 vCPUs, summing to 5.7 min.", "Gaussian-process model of a hybrid's correction to the bands, 3 runs: 1 s each on 4 vCPUs (AMD EPYC), summing to 3 s.", "HSE06+SOC single point with band energies, 4 runs (28 atoms, 12 k-points, light settings): from 2.9 min (bands at 6 k-points) to 4.0 min (bands at 9 k-points) on 32 vCPUs (Intel Xeon), summing to 13 min.", "r²SCAN+SOC single point with band energies, 4 runs (28 atoms, 24 k-points): from 2.6 min to 11 min (both of those: bands at 70 k-points) on 16 vCPUs (Intel Xeon), summing to 20 min.", "BoltzTraP2, band interpolation and Boltzmann transport, 3 runs (28 atoms, 20 bands): from 32 s (425 irreducible k-points) to 34 s (248 irreducible k-points) on 4 vCPUs (Intel Xeon), summing to 98 s.", "Together these used 14 vCPU-hours."]}}